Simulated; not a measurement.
{"formula": "BaBe2Si2O7", "space_group": "Pmn2_1", "property": "spontaneous polarisation and its reversal", "method": {"name": "r²SCAN, by the Berry phase along a path from a relaxed non-polar structure, at 0 K", "program": "The DFT code, with our own scripts for that structure, the path, the branch and the barrier", "known_error": "In our tests on 22 ferroelectric phases, the polarisation at 0 K was typically 28% from the one measured at finite temperature and usually too high, by half or more in all five with barriers under 5 meV per atom. At worst it was 6.6 times the measured one in SrBi₂Ta₂O₉ and 3.5 times in Sn₂P₂S₆, or 1.9 and 2.3 times other published values, which we took up only after seeing those misses. No measurement tests the barrier or the field."}, "notes": ["The polarisation by this route is the change from the reference, a non-polar structure halfway to the reversed crystal, on the one branch that the Berry phase follows over 7 points of a path from there to the crystal, which are interpolated and not relaxed. It is the charge that this route carries, and one that moves other atoms, or turns whole molecules, can give another size or the opposite sign.", "The reference was relaxed with its symmetry held, and is given with its own axes, origin and order of sites.", "The reference is the top of the path. Another route could be easier.", "The ideal field comes from the path's steepest slope of the energy against the polarisation, with the whole crystal turning over at once. Real crystals switch at far lower fields, by moving the walls between domains, if they don't break down first.", "Of two far references that were found, DFT was given only the one that a learned potential, PET-OMat, chose after relaxing each itself. No value here is the potential's.", "The remaining notes are on the crystal's structure and ground state.", "The gap in r²SCAN is typically 20 to 30% too narrow, by our tests."], "caution": "Some of these results are doubtful; see the notes after them.", "structure": {"cell": {"a": 11.648, "b": 4.918, "c": 4.675}, "sites": [["Ba", "2a", 0, 0.2027, 0], ["Be", "4b", 0.2491, 0.8308, 0.007], ["Si", "4b", 0.1285, 0.675, 0.5209], ["O", "2a", 0, 0.7751, 0.4093], ["O", "4b", 0.133, 0.7302, 0.8603], ["O", "4b", 0.1394, 0.3553, 0.4522], ["O", "4b", 0.2231, 0.8663, 0.3579]], "relaxed_in": "r²SCAN", "starting_structure": "a measured one from the Crystallography Open Database"}, "values": {"spontaneous_polarisation_μC_per_cm2": null, "switching_barrier_upper_bound_meV_per_atom": 162, "polar_well_depth_upper_bound_meV_per_atom": 162, "ideal_switching_field_upper_bound_MV_per_cm": 405, "polarisation_by_this_route_μC_per_cm2": 15.3, "its_components_along_the_axes_μC_per_cm2": {"c": -15.3}, "quanta_between_branches_μC_per_cm2": {"c": 28.0}, "shifts_along_the_polarisation_Å": {"Ba": 0.17, "Be": 0.13, "Si": 0.07, "O1": 0.59, "O2": -0.31, "O3": 0.39, "O4": -0.37}, "reference_band_gap_eV": 4.08, "reference_energy_above_the_crystal_meV_per_atom": 162, "reference_structure": {"space_group": "Pmmn", "origin_choice": 2, "cell": {"a": 5.139, "b": 12.339, "c": 5.196}, "sites": [["Ba", "2a", 0.25, 0.25, 0.0459], ["Be", "4e", 0.25, 0.0043, 0.7697], ["Si", "4e", 0.25, 0.6214, 0.3388], ["O", "2b", 0.25, 0.75, 0.2557], ["O", "4e", 0.25, 0.6103, 0.6483], ["O", "8g", 0.0078, 0.076, 0.7975]]}}, "ground_state": {"method": "r²SCAN", "program": "dft", "energy_above_hull_meV_per_atom": 0, "magnetic_order": "none"}, "notes_on_the_results": {"notes": ["The polarisation is given as this route's and not as the crystal's, since the route carries so little charge for its barrier that a field is unlikely to drive it.", "The shifts of the crystal's sites run from the reference to the crystal, and are measured from the mean of the O atoms. The largest shift in any direction is 0.79 Å, of Ba.", "The path has a gap at every point that was calculated.", "Another reference, in space group Pmmn, lies 257 meV per atom above the crystal. Its unrelaxed path's barrier is 257 meV per atom. By that route the polarisation would be 96.5 μC/cm² along +c, since other atoms end in other places, and so more or less charge is carried across the crystal.", "Another reference, in space group P2/c, lies 225 meV per atom above the crystal. Its unrelaxed path's barrier is 469 meV per atom. By that route the polarisation would be 43.3 μC/cm² along −c, since other atoms end in other places, and so more or less charge is carried across the crystal.", "The search went on to far references, which take a large shear, or a shift of over 1.2 Å for some atom or 0.56 Å as a root mean square. Their paths' values are printed only for comparison, since a real crystal may well not switch by so long a route.", "A far one, in space group P2_1/c, lies 318 meV per atom above the crystal. Its unrelaxed path's barrier is 1275 meV per atom, and it carries 71.3 μC/cm²."]}, "run_times": {"this_property": ["r²SCAN relaxation, 8 runs (24 atoms): from 6 s (40 k-points, 2 steps) to 19 s (32 k-points, 10 steps) on 16 vCPUs (AMD EPYC), summing to 98 s.", "r²SCAN single point, 3 runs (24 atoms): from 9 s (144 k-points) to 12 s (120 k-points) on 16 vCPUs (AMD EPYC), summing to 31 s.", "r²SCAN single point with band energies, 5 runs (24 atoms): from 7 s (32 k-points, bands at 20 k-points) to 13 s (32 k-points, bands at 77 k-points) on 16 vCPUs (AMD EPYC), summing to 51 s.", "r²SCAN single point with band energies, 3 runs (24 atoms): from 13 s (40 k-points, bands at 9 k-points) to 19 s (32 k-points, bands at 10 k-points) on 4 vCPUs (AMD EPYC), summing to 46 s.", "r²SCAN single point with Berry-phase polarisation, 15 runs (24 atoms): from 48 s (105 k-points) to 3.2 min (90 k-points) on 4 vCPUs (AMD EPYC), summing to 21 min.", "r²SCAN single point with Berry-phase polarisation, 17 runs (24 atoms, 90 k-points): 26 to 37 s each on 16 vCPUs (AMD EPYC), summing to 8.9 min.", "The learned potential PET-OMat, screening of polarisation-switching paths (24 atoms, 2 paths): 19 s on 4 vCPUs (Intel Xeon).", "Together these used 4.6 vCPU-hours."]}}